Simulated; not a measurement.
{"material": "amorphous SiO₂/largely crystalline HfO₂ with an oxide layer of 50% Gd and 50% La, at 10.9×10¹⁴ cations/cm²", "family": "thinner and thicker dipole layers between amorphous silica and largely crystalline hafnia", "design": {"dopant": "Gd", "codopant": "La", "share": 50, "cations": 12}, "added_cations_1e14_per_cm2": {"Gd": 5.44, "La": 5.44}, "method": "Learned potentials made this structure. NEP89 quenched the two films, and PET-MAD relaxed them, and then, with every mass set to 25 u, melted the middle of the stack at 5000 K, held it at 3200 K for 4.5 ps, cooled it to 1400 K in 9 ps and then to 100 K, and relaxed it. r²SCAN in VASP at 420 eV (PAW, Γ point, dipole correction) then relaxed it for up to 12 steps, towards 0.12 eV/Å. Atoms tagged 0 stayed where the potentials put them, and those tagged 2 moved as one body. A threshold shift is the vacuum step of a blank, which is the same stack with a layer of HfO₂, less this stack's. The learned potential is poor for open 4f shells, so it melted Y in place of Gd, and only the DFT relaxation tells the two apart. There Gd is trivalent, with its 4f electrons held in the core, so their levels are left out of the gap. Our DFT code has no PAW file of Eu, Gd or Yb with 4f in the core, so VASP calculated these cells. The undoped ones are our DFT code's. The blank's layer has as many cations as this one. What HSE06 adds to the blank is taken from a blank with eight. No cell was tested for whether bonds still join the silica to the hafnia.", "check_against_measurements": "At this dose the method failed its check. With La, Al and Y, mean shifts from the blank were 0.37 V off, where predicting no shift gives 0.29, though the three came out in the measured order. From the stack with no layer, which wasn't the check's zero, they were 0.20 V off. The measured values were interpolated or scaled from other doses, and the other elements and quantities are unchecked at this one. Measured with Gd alone, in other stacks: about −0.35 V from a cap of unknown dose, though +0.11 V without the gate's silicon overlayer (Caraveo-Frescas et al., Applied Physics Letters, 2012). Measured with La alone, in other stacks: −55 mV for each 10¹⁴/cm² (Suarez-Segovia et al., IEEE Electron Device Letters), and −0.35 V from a cap of unknown dose (Sato et al., VLSI Symposium 2008).", "limits": "There is no silicon channel, gate metal or fixed charge, and the layer was put at the interface by hand. The potentials have no explicit long-range electrostatics. PET-MAD's energies favour large dipoles more than r²SCAN's do, so it probably exaggerates differences between layers. The slab's free faces can set its gap. The melt's height is fixed by an assumed volume for each oxide, which the added thickness mostly repeats.", "note": "This is one small glass. Its step scatters from glass to glass by 0.6 to 1.2 V, depending on the layer, so only the mean of many is a prediction. A state's shares are of its weight inside VASP's PAW spheres, and another division would give other shares.", "zero_of_the_shifts": "The blank only adds HfO₂ to HfO₂, which should shift nothing, yet its vacuum step lies 0.41 ± 0.05 V from that of the stack with no layer, for an unknown cause. So the zero of these shifts is unsure by about that much, and those from the blank were mostly more negative than the measured ones.", "threshold_shift_of_all_cells_V": {"mean": -0.717, "standard_error": 0.077, "cells": 127, "mean_from_the_stack_with_no_layer": -0.307}, "r2SCAN": {"vacuum_step_hafnia_less_silica_eV": -0.356, "slab_gap_eV": 4.112, "highest_filled_state_shares": {"Si": 0.0, "O": 0.92, "Hf": 0.05, "Gd": 0.02, "La": 0.01}, "lowest_empty_state_shares": {"Si": 0.0, "O": 0.15, "Hf": 0.82, "Gd": 0.01, "La": 0.01}, "threshold_shift_V": -1.441, "largest_force_left_eV_per_angstrom": 0.438, "dopants": {"Gd": {"effective_coordination_number": 4.97, "oxygen_bond_angstrom": 2.268, "share_of_its_oxygens_on_Si": 0.36, "share_of_its_oxygens_on_Hf": 0.5}, "La": {"effective_coordination_number": 5.45, "oxygen_bond_angstrom": 2.439, "share_of_its_oxygens_on_Si": 0.42, "share_of_its_oxygens_on_Hf": 0.46}}, "Si_O_Si_bridges": 42, "oxygens_on_one_Si": 12, "O_O_bonds": 0}, "structure_from_the_learned_potentials": {"cell_angstrom": [10.5, 10.5, 31.0], "elements": "Si O Si O O O O Si Si Si O Si Si O O O O O Si O O O Si Si O O Si O O Si Si O Si O O O O O Si O O Si O O O O O Si Si O O O O Si Si O O O O O O Si Si O O O O Si O Si O O O Hf Hf O Hf Hf O Hf Hf O O O O O O O O O Hf Hf Hf O O O O O O O Hf Hf Hf Hf O O O O Hf O O O Hf O O Hf O O O O O Hf O O O O O Hf O O O O Hf O Hf Hf Hf Hf O O O O O Hf O O Gd O O Gd O O La Gd Gd La La O O O O O O La O O O La La Gd O O Gd O", "tags": "111110010000110110011101010101100001001110000101001011000001110010111011222111211211211111222111121211121212111112122212112122121112111112111221111111111111111111111111111111", "positions_angstrom": [[6.163, 5.928, 9.57], [4.748, 10.295, 14.814], [0.483, 3.98, 10.52], [2.177, 0.943, 10.078], [8.068, 3.824, 12.591], [4.228, 0.771, 6.095], [3.615, 0.023, 8.45], [0.684, 6.926, 10.065], [8.544, 1.323, 6.211], [1.654, 8.799, 6.716], [7.317, 7.693, 6.192], [6.32, 3.353, 6.247], [7.791, 3.823, 14.232], [4.515, 2.248, 9.88], [10.498, 6.438, 8.636], [7.396, 5.397, 14.561], [7.187, 5.531, 10.828], [3.289, 8.769, 6.546], [4.272, 9.977, 7.065], [6.447, 8.627, 11.512], [1.459, 1.599, 14.02], [2.038, 7.75, 13.138], [1.027, 1.058, 5.927], [5.76, 3.032, 9.245], [3.034, 5.487, 8.112], [7.192, 0.261, 9.925], [7.544, 6.204, 6.835], [10.446, 8.165, 10.835], [8.376, 9.32, 8.076], [3.721, 1.1, 10.648], [7.934, 4.018, 11.021], [3.107, 3.1, 7.221], [0.102, 6.146, 7.057], [7.594, 2.522, 5.663], [7.888, 10.376, 5.795], [9.372, 3.845, 10.297], [9.104, 5.886, 6.528], [1.35, 9.315, 8.257], [1.513, 1.554, 12.44], [9.776, 0.063, 10.017], [0.593, 5.563, 11.027], [2.081, 4.222, 7.757], [1.308, 1.248, 7.532], [0.946, 4.78, 6.749], [2.177, 1.953, 5.148], [0.852, 0.106, 12.028], [8.712, 1.345, 7.856], [6.343, 10.208, 11.213], [7.343, 9.203, 6.796], [6.665, 4.953, 6.255], [3.209, 1.506, 12.172], [1.139, 9.95, 5.668], [6.352, 0.557, 12.6], [3.406, 6.088, 9.643], [8.544, 0.18, 8.98], [5.803, 9.532, 7.187], [6.145, 2.661, 7.726], [0.892, 7.412, 6.407], [7.179, 6.339, 8.414], [6.989, 2.94, 10.288], [1.292, 3.742, 9.132], [10.13, 9.72, 11.402], [2.012, 0.276, 8.644], [4.918, 3.121, 5.41], [2.258, 7.256, 9.874], [10.025, 1.533, 5.566], [0.957, 2.916, 11.676], [1.036, 7.455, 14.391], [5.392, 4.582, 9.141], [3.613, 2.255, 5.921], [4.872, 6.901, 9.704], [6.41, 9.71, 17.211], [2.115, 9.656, 24.003], [9.121, 7.985, 25.133], [0.382, 5.548, 23.525], [0.368, 3.625, 22.487], [9.133, 2.664, 22.938], [9.019, 2.353, 17.931], [9.131, 4.559, 24.03], [3.694, 4.111, 20.379], [5.658, 7.835, 21.339], [7.372, 6.74, 25.261], [5.54, 1.781, 21.049], [7.304, 1.15, 22.765], [5.62, 1.593, 24.707], [6.252, 7.306, 19.432], [9.096, 7.062, 19.555], [4.154, 6.012, 21.503], [7.474, 1.652, 18.936], [3.852, 8.824, 21.557], [3.862, 0.257, 24.54], [7.364, 0.257, 24.552], [5.619, 7.993, 25.126], [0.114, 9.028, 21.722], [3.892, 3.612, 22.454], [0.195, 1.322, 18.956], [0.266, 6.402, 21.58], [3.874, 9.179, 25.843], [7.395, 6.309, 21.631], [9.122, 1.589, 24.723], [0.009, 0.324, 20.702], [2.2, 1.703, 18.517], [3.998, 0.315, 20.753], [3.882, 5.552, 23.523], [9.063, 1.684, 21.115], [2.121, 1.593, 24.705], [7.677, 3.816, 17.385], [2.11, 7.086, 23.326], [7.24, 0.605, 20.711], [3.759, 1.046, 22.721], [5.761, 9.781, 20.17], [2.627, 2.222, 20.672], [2.095, 2.603, 22.89], [5.632, 4.565, 24.02], [0.952, 8.708, 15.468], [0.361, 0.255, 24.55], [5.612, 7.085, 23.321], [3.872, 6.738, 25.264], [7.334, 8.927, 21.855], [0.367, 9.175, 25.852], [3.353, 3.824, 14.263], [7.47, 8.527, 18.488], [7.361, 9.178, 25.852], [0.938, 6.03, 17.523], [2.131, 4.563, 24.022], [0.372, 6.734, 25.27], [7.401, 3.67, 22.396], [7.387, 5.549, 23.523], [0.513, 1.092, 22.66], [4.087, 0.777, 18.754], [1.652, 7.606, 19.548], [5.621, 9.658, 23.991], [4.44, 10.267, 16.876], [3.962, 8.269, 16.795], [0.436, 5.789, 19.485], [8.976, 7.852, 21.424], [5.692, 2.64, 22.946], [2.118, 7.988, 25.132], [1.956, 4.88, 20.191], [5.506, 4.235, 19.554], [1.272, 2.534, 16.865], [9.125, 7.082, 23.325], [9.115, 9.652, 24.006], [1.916, 8.144, 21.409], [7.846, 7.167, 17.119], [4.667, 6.689, 13.624], [0.725, 0.673, 15.774], [3.343, 5.12, 10.913], [8.757, 9.735, 19.84], [1.951, 8.079, 17.386], [4.671, 10.307, 10.85], [9.99, 6.981, 14.127], [7.407, 0.042, 14.714], [2.946, 5.535, 13.023], [2.606, 4.31, 16.319], [5.71, 6.715, 15.838], [7.547, 5.103, 19.603], [1.758, 6.091, 15.039], [1.99, 10.207, 20.452], [9.204, 3.62, 14.984], [9.003, 9.554, 12.527], [6.668, 2.679, 14.547], [9.124, 0.985, 16.405], [8.023, 7.306, 12.798], [2.231, 10.426, 17.24], [4.388, 1.798, 16.315], [4.714, 4.865, 16.627], [9.413, 5.572, 16.146], [4.375, 8.773, 13.052], [4.563, 2.054, 14.164], [9.725, 4.208, 18.936], [6.869, 8.42, 14.346], [5.536, 3.094, 17.67], [3.284, 3.411, 18.392]]}, "structure_after_r2SCAN": {"cell_angstrom": [10.5, 10.5, 31.0], "elements": "Si O Si O O O O Si Si Si O Si Si O O O O O Si O O O Si Si O O Si O O Si Si O Si O O O O O Si O O Si O O O O O Si Si O O O O Si Si O O O O O O Si Si O O O O Si O Si O O O Hf Hf O Hf Hf O Hf Hf O O O O O O O O O Hf Hf Hf O O O O O O O Hf Hf Hf Hf O O O O Hf O O O Hf O O Hf O O O O O Hf O O O O O Hf O O O O Hf O Hf Hf Hf Hf O O O O O Hf O O Gd O O Gd O O La Gd Gd La La O O O O O O La O O O La La Gd O O Gd O", "tags": "111110010000110110011101010101100001001110000101001011000001110010111011222111211211211111222111121211121212111112122212112122121112111112111221111111111111111111111111111111", "positions_angstrom": [[6.156, 5.937, 9.566], [4.818, 10.379, 14.691], [0.468, 4.007, 10.494], [2.174, 0.955, 10.064], [8.047, 3.78, 12.568], [4.228, 0.771, 6.095], [3.615, 0.023, 8.45], [0.687, 6.944, 10.059], [8.544, 1.323, 6.211], [1.654, 8.799, 6.716], [7.317, 7.693, 6.192], [6.32, 3.353, 6.247], [7.9, 3.878, 14.221], [4.494, 2.271, 9.847], [10.498, 6.438, 8.636], [7.496, 5.457, 14.484], [7.176, 5.534, 10.824], [3.289, 8.769, 6.546], [4.272, 9.977, 7.065], [6.49, 8.686, 11.433], [1.433, 1.698, 13.964], [2.094, 7.856, 13.003], [1.027, 1.058, 5.927], [5.749, 3.047, 9.235], [3.034, 5.487, 8.112], [7.178, 0.308, 9.869], [7.544, 6.204, 6.835], [10.443, 8.186, 10.814], [8.376, 9.32, 8.076], [3.715, 1.122, 10.63], [7.924, 4.021, 11.011], [3.107, 3.1, 7.221], [0.102, 6.146, 7.057], [7.594, 2.522, 5.663], [7.888, 10.376, 5.795], [9.355, 3.9, 10.272], [9.104, 5.886, 6.528], [1.35, 9.315, 8.257], [1.508, 1.593, 12.397], [9.777, 0.072, 10.008], [0.612, 5.581, 11.015], [2.081, 4.222, 7.757], [1.308, 1.248, 7.532], [0.946, 4.78, 6.749], [2.177, 1.953, 5.148], [0.87, 0.128, 12.005], [8.712, 1.345, 7.856], [6.35, 10.269, 11.172], [7.343, 9.203, 6.796], [6.665, 4.953, 6.255], [3.198, 1.55, 12.137], [1.139, 9.95, 5.668], [6.399, 0.662, 12.523], [3.409, 6.099, 9.617], [8.544, 0.18, 8.98], [5.803, 9.532, 7.187], [6.145, 2.661, 7.726], [0.892, 7.412, 6.407], [7.179, 6.339, 8.414], [6.97, 2.955, 10.281], [1.278, 3.748, 9.113], [10.147, 9.742, 11.397], [2.012, 0.276, 8.644], [4.918, 3.121, 5.41], [2.262, 7.266, 9.852], [10.025, 1.533, 5.566], [0.931, 2.926, 11.619], [1.069, 7.561, 14.23], [5.399, 4.597, 9.106], [3.613, 2.255, 5.921], [4.869, 6.915, 9.688], [6.496, 9.798, 17.029], [2.33, 9.634, 23.759], [9.336, 7.963, 24.889], [0.597, 5.526, 23.281], [0.573, 3.591, 22.28], [9.345, 2.644, 22.723], [9.255, 2.409, 17.802], [9.346, 4.536, 23.786], [3.919, 4.073, 20.185], [5.877, 7.814, 21.11], [7.587, 6.718, 25.017], [5.74, 1.771, 20.835], [7.501, 1.154, 22.547], [5.835, 1.57, 24.463], [6.468, 7.295, 19.208], [9.336, 6.949, 19.353], [4.426, 5.966, 21.279], [7.698, 1.727, 18.785], [4.075, 8.796, 21.319], [4.077, 0.235, 24.296], [7.579, 0.234, 24.308], [5.834, 7.971, 24.883], [0.299, 8.987, 21.494], [4.105, 3.579, 22.244], [0.37, 1.257, 18.777], [0.457, 6.375, 21.383], [4.089, 9.157, 25.599], [7.599, 6.314, 21.425], [9.337, 1.566, 24.479], [0.212, 0.279, 20.514], [2.37, 1.693, 18.375], [4.212, 0.283, 20.552], [4.097, 5.529, 23.279], [9.27, 1.625, 20.935], [2.336, 1.57, 24.461], [7.947, 3.931, 17.263], [2.326, 7.064, 23.082], [7.441, 0.629, 20.5], [3.98, 1.021, 22.495], [5.986, 9.78, 19.94], [2.814, 2.182, 20.481], [2.304, 2.58, 22.658], [5.847, 4.543, 23.776], [0.986, 8.79, 15.318], [0.576, 0.232, 24.306], [5.827, 7.063, 23.077], [4.087, 6.716, 25.02], [7.55, 8.899, 21.622], [0.582, 9.152, 25.608], [3.365, 3.847, 14.132], [7.594, 8.63, 18.302], [7.576, 9.156, 25.608], [1.152, 5.87, 17.41], [2.346, 4.54, 23.778], [0.587, 6.712, 25.026], [7.617, 3.662, 22.14], [7.602, 5.527, 23.279], [0.733, 1.066, 22.437], [4.256, 0.771, 18.583], [1.872, 7.547, 19.369], [5.836, 9.636, 23.747], [4.505, 10.308, 16.717], [4.093, 8.298, 16.594], [0.656, 5.709, 19.372], [9.178, 7.812, 21.182], [5.902, 2.627, 22.73], [2.333, 7.966, 24.888], [2.188, 4.86, 20.142], [5.699, 4.221, 19.313], [1.325, 2.539, 16.804], [9.34, 7.06, 23.081], [9.33, 9.63, 23.762], [2.128, 8.151, 21.199], [8.061, 7.39, 16.866], [4.712, 6.677, 13.58], [0.782, 0.65, 15.684], [3.357, 5.082, 10.84], [8.94, 9.706, 19.601], [2.054, 8.023, 17.178], [4.676, 10.344, 10.835], [10.046, 7.06, 13.931], [7.503, 0.05, 14.655], [2.963, 5.579, 12.943], [2.674, 4.302, 16.225], [5.843, 6.771, 15.779], [7.765, 5.0, 19.52], [1.77, 6.236, 14.965], [2.197, 10.169, 20.276], [9.365, 3.73, 14.873], [9.014, 9.599, 12.518], [6.778, 2.757, 14.65], [9.19, 1.039, 16.278], [8.042, 7.334, 12.71], [2.378, 10.407, 17.113], [4.35, 1.849, 16.177], [4.83, 4.892, 16.46], [9.578, 5.692, 16.036], [4.467, 8.786, 13.043], [4.673, 2.119, 14.034], [9.965, 4.112, 18.922], [6.829, 8.452, 14.214], [5.747, 3.119, 17.402], [3.434, 3.408, 18.243]]}, "run_times": ["melt and quench of 2 cells with the learned potential PET-MAD, 64 runs (174 atoms): 2,532 to 4,941 s each on 4 vCPUs (AMD EPYC, Intel Xeon).", "r²SCAN relaxation in VASP, 127 runs (174 atoms): 2,236 to 8,205 s each on 16 vCPUs (AMD EPYC, Intel Xeon).", "HSE06 single point in VASP, 4 runs (174 atoms): 1,864 to 2,504 s each on 16 vCPUs (AMD EPYC, Intel Xeon)."]}